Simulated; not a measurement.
{"formula": "MgZn2Cr3O8", "space_group": "R-3m", "property": "optical response and colour of a metal", "method": {"name": "r²SCAN+U (U = 1 eV on Cr)", "program": "dft", "known_error": "In our tests on 21 metals, its reflectance near 633 nm missed the measured one by 4 percentage points in the median, but by 19 to 28 in copper, TiN and AuAl₂, and in an earlier test by 38 in VN."}, "notes": ["The spectrum is that of independent particles, without local fields or spin–orbit coupling. The free electrons' damping isn't calculated, but taken as 0.1 eV. The transitions between bands are smeared by 0.1 eV, and their lifetimes, which would smooth peaks and dips, are left out.", "A reflectance is a flat surface's at normal incidence, and the colour is that of its mirror reflection in daylight. They and ε are means over polarisations. The film is free-standing and has that mean ε, and the sunlight is AM1.5G. The sphere is far smaller than the wavelength, and a value for a range is a mean over photon energy.", "These are the figures of the magnetic order that is given, and can change much with that order. The plasma energy and colour can be far off if the moments are false.", "The remaining notes are on the crystal's structure and ground state.", "r²SCAN+U can choose the wrong magnetic order, or give one to a crystal that really has none."], "caution": "Some of these results are doubtful; see the notes after them.", "values": {"unscreened_plasma_energy_of_free_electrons_eV": null, "polarisation_of_plasmon_and_onset": "none, as they are those of the mean ε", "lowest_plasmon_eV": null, "interband_onset_eV": null, "reflectance_percent": {"450 nm": 15, "550 nm": 13, "633 nm": 12, "650 nm": 12}, "permittivity_at_633_nm": {"ε1": 4.1, "ε2": 0.44}, "interband_ε2": {"0.5 eV": 10, "0.75 eV": 2.0, "1 eV": 0.91, "1.25 eV": 1.1, "1.5 eV": 0.51, "2 eV": 0.41, "3 eV": 0.34, "5 eV": 2.6}, "colour_CIELAB": {"L*": 43, "a*": -1, "b*": -5, "C*": 5}, "sunlight_absorbed_by_an_opaque_piece_percent": 86, "daylight_through_a_10_nm_film_percent": 93, "width_of_hyperbolic_range_eV": 0.0, "absorption_of_a_small_sphere_in_water_um2_per_um3": {"400 to 700 nm": 1.2, "700 to 1350 nm": 2.6}, "mean_interband_ε2_from_800_to_2500_nm": 2.2}, "structure": {"cell": {"a": 5.89, "c": 14.355}, "sites": [["Mg", "3a", 0, 0, 0], ["Zn", "6c", 0, 0, 0.3793], ["Cr", "9d", 0.5, 0, 0.5], ["O", "6c", 0, 0, 0.2403], ["O", "18h", 0.1531, 0.8469, 0.0922]], "relaxed_in": "r²SCAN+U (U = 1 eV on Cr)", "starting_structure": "a guess, made by putting other elements into another crystal's structure, and relaxing or resizing it with learned potentials"}, "ground_state": {"method": "r²SCAN+U", "program": "dft", "energy_above_hull_meV_per_atom": 9, "magnetic_order": "ferromagnetic"}, "notes_on_the_results": {"notes": ["In this method it is a semimetal, whose few free carriers depend on how the Fermi level is smeared. Their plasma energy comes out about 0.7 eV, which is too rough to count as a value, and the plasmon gets none either.", "Up to 8 eV, the mean ε₂ of the transitions between bands has a local peak of 6.7 at 6.3 eV. It is already over 1 at 0.3 eV, the lowest energy that is looked at, so no onset is given. But it falls under 1 higher up. Counting only energies below 5 eV, it stays there longest from 1.34 eV, and that stretch ends at 3.38 eV.", "Between 0.5 and 5 eV, a small sphere of it in water absorbs with its most prominent peak at 0.74 eV, where its cross-section for each volume is 15 μm² per μm³ and ε is −2.1 + 3.0i for the polarisation that absorbs most. The sphere's plasmon needs ε₁ near −3.5 and a small ε₂.", "From 7.67 eV to 8 eV, the highest that is looked at, ε₁ is negative for one polarisation and positive for another, and that is the widest of several such stretches. But to count as hyperbolic it has to be larger in size than ε₂ in both, and no such range is 0.05 eV wide. Within that stretch it comes nearest at 7.93 eV, where ε is −0.36 + 3.7i across c and 0.52 + 4.9i along c.", "The remaining notes are on the crystal's structure and ground state.", "The crystal comes out as a metal with its U, which suits insulators: a U favours moments, and an order of charges or orbitals that would open a gap can be missed."]}, "run_times": {"this_property": ["r²SCAN+U single point with independent-particle optics (14 atoms, 784 k-points, 131 bands, k·p interpolation between the k-points, spin-polarised): 55 s on 16 vCPUs (AMD EPYC)."]}}